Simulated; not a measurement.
{"formula": "Zr5Si3", "space_group": "P6_3/mcm", "property": "lattice thermal conductivity", "of": {"temperature_K": 300}, "method": {"name": "the phonons' Boltzmann equation with three-phonon, four-phonon and isotope scattering but none by electrons, and wave-like tunnelling between branches, on forces from r²SCAN", "program": "The DFT code, phono3py 4.13 and FourPhonon 1.3, with our own scripts for the force constants", "known_error": "In our test on six metals, against the lattice's part in published calculations that have the electrons' scattering, three came within 15% and three were about 2 to 4 times too high, and four carbides and nitrides that we checked for their high values were 4 to 9 times too high."}, "notes": ["The conductivity is a mean over directions, for the perfect lattice as it is at 0 K, whether or not that survives to this temperature.", "The force constants were fitted to the forces in 54 randomly displaced supercells, without the long-range forces of Born charges, which need a gap.", "In r²SCAN the crystal has no gap, or one of under 0.1 eV. Heat that electrons carry, which is most of a good metal's, is left out, and so is their scattering of phonons. In our test, InAs, InSb and black phosphorus, whose calculated gaps are under 0.1 eV, came within 13% of their measured conductivities. Cu, TiC and θ-TaN came within 15% of the lattice's part in published calculations that have that scattering, but W was 4 times as high. Al was about 2 to 3.5 times as high as published even without it. TiN, HfN, TaC and NbC, which were checked for their high values, were 4 to 9 times as high as published lattice parts.", "The strongest bonds set the cubic forces' share, which says little of a loosely held atom.", "The carriers' medians are weighted by the heat that each mode carries, and that of the free path needn't be the product of the other two. These medians follow whichever modes still carry the heat, so more scattering can raise them.", "Branches are counted from the lowest at each wavevector.", "The phonons' mesh has 441 wavevectors, and a listed mode's share of the heat is that of all its equivalent wavevectors together. The modes nearest Γ also stand for the longer waves that the mesh misses, so their shares, and those of the lowest frequencies, depend on the mesh.", "Tunnelling between branches is in the conductivity, and is left out of the shares of the heat and of the medians. Tunnelling isn't calculated again for any figure in grains, with one isotope or without four-phonon scattering.", "The grains' walls are taken to scatter every phonon.", "The heat capacity and the diffusivity too are the vibrations' alone.", "The supercells' electrons are smeared by 0.2 eV, which weakens any anomaly that comes from the Fermi surface.", "Wavevectors q are in the reciprocal axes of the conventional cell."], "caution": "Some of these results are doubtful; see the notes after them.", "values": {"conductivity_W_per_m_K": 14, "conductivity_by_axis_W_per_m_K": {"a": 12, "b": 12, "c": 17}, "isotopically_pure_conductivity_W_per_m_K": 15, "conductivity_in_100_nm_grains_W_per_m_K": 6.6, "lattice_thermal_diffusivity_mm2_per_s": 7.0, "isochoric_heat_capacity_MJ_per_m3_K": 1.95, "heat_carriers": {"median_free_path_nm": 100, "median_speed_km_per_s": 3.6, "median_lifetime_ps": 31, "percent_of_heat_capacity_that_carries_half_the_heat": 0.96}, "frequency_below_which_heat_is_carried_cm-1": {"50%": 71, "90%": 197}, "percent_of_heat_by_frequency_cm-1": {"0 to 50": 27, "50 to 75": 25, "75 to 100": 23, "100 to 125": 6, "125 to 150": 3, "150 to 175": 2, "175 to 200": 4, "200 to 225": 5, "over 225": 4}, "percent_of_heat_by_branch": {"1": 25, "2": 24, "3": 27, "4": 1, "5": 1, "6": 2, "7 to 48": 19}, "modes_that_carry_the_most_heat": [{"branch": 3, "at": "q = (1/7, 0, 1/9)", "equivalent_wavevectors": 12, "frequency_cm-1": 59, "speed_km_per_s": 5.9, "lifetime_ps": 42, "percent_of_heat": 6.1}, {"branch": 3, "at": "q = (1/7, 0, 0)", "equivalent_wavevectors": 6, "frequency_cm-1": 46, "speed_km_per_s": 6.5, "lifetime_ps": 52, "percent_of_heat": 5.2}, {"branch": 1, "at": "q = (1/7, 0, 0)", "equivalent_wavevectors": 6, "frequency_cm-1": 26, "speed_km_per_s": 3.7, "lifetime_ps": 150, "percent_of_heat": 5.0}, {"branch": 3, "at": "q = (1/7, 1/7, 1/9)", "equivalent_wavevectors": 12, "frequency_cm-1": 84, "speed_km_per_s": 5.3, "lifetime_ps": 41, "percent_of_heat": 3.9}, {"branch": 2, "at": "q = (1/7, 0, 1/9)", "equivalent_wavevectors": 12, "frequency_cm-1": 39, "speed_km_per_s": 4.0, "lifetime_ps": 44, "percent_of_heat": 2.9}, {"branch": 3, "at": "q = (1/7, 1/7, 0)", "equivalent_wavevectors": 6, "frequency_cm-1": 77, "speed_km_per_s": 5.8, "lifetime_ps": 48, "percent_of_heat": 2.8}, {"branch": 3, "at": "q = (0, 0, 1/9)", "equivalent_wavevectors": 2, "frequency_cm-1": 43, "speed_km_per_s": 6.2, "lifetime_ps": 78, "percent_of_heat": 2.6}, {"branch": 2, "at": "q = (1/7, 0, 0)", "equivalent_wavevectors": 6, "frequency_cm-1": 26, "speed_km_per_s": 3.8, "lifetime_ps": 62, "percent_of_heat": 2.2}], "heat_capacity_weighted_anharmonic_linewidth_percent_of_frequency": 0.76, "cubic_forces_at_classical_thermal_displacements_percent_of_harmonic": 12, "four_phonon_percent_of_heat_carrying_phonons_scattering": 2, "tunnelling_percent_of_conductivity": 1}, "measured": ["Measured: thermal conductivity 12.142 W/(m K) (293 K).", "Measured: thermal conductivity 12.1 W/(m K) (293 K)."], "structure": {"cell": {"a": 7.997, "c": 5.573}, "sites": [["Zr", "4d", "1/3", "2/3", 0], ["Zr", "6g", 0.2543, 0, 0.25], ["Si", "6g", 0.6112, 0, 0.25]], "relaxed_in": "r²SCAN", "starting_structure": "a measured one from the Crystallography Open Database"}, "ground_state": {"method": "r²SCAN", "program": "dft", "energy_above_hull_meV_per_atom": 22, "magnetic_order": "none"}, "notes_on_the_results": {"notes": ["Its phonons live so long that scattering by electrons, which is left out, may well dominate. So the conductivity may be several times too high, and fall too fast with temperature.", "The conductivity would be 3% higher without four-phonon scattering, and unchanged in the relaxation-time approximation.", "Our own correction for the longest sound waves, which phono3py's mesh samples poorly, gives 13% of the conductivity.", "A separate calculation of its harmonic spectrum, by frozen waves, found no imaginary mode at its own wavevectors."]}, "run_times": {"this_property": ["Drawing of randomly displaced supercells: 1 s on 4 vCPUs (Intel Xeon).", "r²SCAN single point, 58 runs: from 19 s (48 atoms, 18 k-points) to 3.5 min (80 atoms, 36 k-points) on 16 vCPUs, summing to 62 min.", "phono3py and FourPhonon, phonon Boltzmann transport with three-phonon scattering and randomly sampled four-phonon processes, after a fit of force constants to given forces (16 atoms, 441 three-phonon q-points): 1.9 min on 16 vCPUs (AMD EPYC).", "Together these used 17 vCPU-hours."]}}